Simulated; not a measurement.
{"formula": "Re2O7", "space_group": "P2_12_12_1", "property": "relaxed structure and ground state", "method": {"name": "BLYP", "program": "dft", "in_general": "The crystal is relaxed with density functional theory in a plane-wave PAW code, using BLYP, a GGA functional, with spin. DFT starts from a learned potential's guess (PET-MAD or PET-OMat) where that lies near the starting structure, and from the starting structure too where the guess goes far. A few collinear magnetic orders are tried wherever a moment survives, and the relaxation keeps the starting symmetry unless such an order lowers it. All this is at 0 K, for perfectly ordered crystals, without zero-point energy, spin–orbit coupling, a Hubbard U or long-range dispersion forces."}, "caution": "Some of these results are doubtful; see the notes after them.", "values": {"volume_Å3_per_atom": 27.26, "density_g_per_cm3": 3.28, "formation_energy_eV_per_atom": -1.719, "band_gap_eV": 2.83, "least_direct_gap_eV": 2.83, "magnetic_order": "none"}, "structure": {"cell": {"a": 5.744, "b": 13.501, "c": 25.308}, "sites": [["Re", "4a", 0.0445, 0.2235, 0.1865], ["Re", "4a", 0.0445, 0.4691, 0.8135], ["Re", "4a", 0.1886, 0.0364, 0.8237], ["Re", "4a", 0.1887, 0.7907, 0.1763], ["O", "4a", -0.019, 0.2493, 0.2681], ["O", "4a", -0.0189, 0.495, 0.7319], ["O", "4a", -0.0162, 0.2022, 0.1212], ["O", "4a", -0.0162, 0.4478, 0.8788], ["O", "4a", 0.0343, 0.7765, 0.1189], ["O", "4a", 0.0343, 1.0222, 0.8811], ["O", "4a", 0.064, 0.2802, 0.6718], ["O", "4a", 0.0641, 0.0345, 0.3282], ["O", "4a", 0.226, 0.0828, 0.6848], ["O", "4a", 0.226, 0.8372, 0.3152], ["O", "4a", 0.2542, 0.4369, 0.3161], ["O", "4a", 0.2767, 0.6341, 0.2972], ["O", "4a", 0.2767, 0.8798, 0.7028], ["O", "4a", 0.2458, 0.3174, 0.1839]], "relaxed_in": "BLYP", "starting_structure": "a measured one from the Crystallography Open Database", "before_relaxation": {"space_group": "P2_12_12_1", "cell": {"a": 5.448, "b": 12.508, "c": 15.196}, "sites": [["Re", "4a", 0.0629, 0.2326, 0.1363], ["Re", "4a", 0.0656, 0.4749, 0.8697], ["Re", "4a", 0.1745, 0.0262, 0.8573], ["Re", "4a", 0.192, 0.7803, 0.1365], ["O", "4a", 0.011, 0.2522, 0.2725], ["O", "4a", 0.013, 0.5006, 0.7349], ["O", "4a", 0.017, 0.2157, 0.0273], ["O", "4a", 0.019, 0.4482, 0.9747], ["O", "4a", 0.033, 0.7372, 0.0437], ["O", "4a", 0.037, 0.9853, 0.9504], ["O", "4a", 0.042, 0.2904, 0.65], ["O", "4a", 0.079, 0.052, 0.3421], ["O", "4a", 0.217, 0.0837, 0.6313], ["O", "4a", 0.231, 0.8386, 0.3622], ["O", "4a", 0.234, 0.4191, 0.3822], ["O", "4a", 0.238, 0.6261, 0.3375], ["O", "4a", 0.245, 0.8753, 0.6628], ["O", "4a", 0.25, 0.3394, 0.1359]]}}, "measured": ["The calculation began from the structure of COD 4343785 (Krebs et al., Inorganic Chemistry 8, 436, 1969)."], "notes_on_the_results": {"notes": ["Relaxed Re₂O₇: space group P2_12_12_1, 72 atoms in the primitive cell, 27.26 Å³ per atom, 3.28 g/cm³", "Neighbours: Re1 and Re2 have 6 O (3 at 1.71 to 1.78 and 3 at 2.13 to 2.24 Å) [ReO₆ octahedron, uneven bonds, angles 77 to 103°]. Re3 and Re4 have 4 O at 1.71 to 1.80 Å [ReO₄ tetrahedron]. O1, O2, O9, O10, O12 and O13 have 2 Re (1 at 1.78 to 1.80 and 1 at 2.13 to 2.24 Å) (149 to 155° apart). O3, O4, O5, O6, O7, O8, O11 and O14 have 1 Re at 1.71 to 1.72 Å. The shortest Re–Re distance is 3.83 Å.", "The strongest bonds, judged by their lengths, form layers, and the shortest contact between those is O–O at 6.55 Å.", "DFT ends in this structure from a learned potential's guess, which lay near the starting structure.", "Formation energy: −1.719 eV per atom, from hcp Re (space group P6_3/mmc) and O₂ molecules.", "Magnetism: no moments survive from a start with parallel spins.", "Band gap (BLYP): 2.83 eV, direct, at Γ."], "on_the_method": {"caveats": ["Its layers, chains or molecules are all but unbound in this functional, so its volume probably depends on where the relaxation stopped."]}}, "run_times": {"this_calculation": ["The learned potential PET-MAD, first guess at the structure, which DFT may not use (72 atoms): 17 s on 4 vCPUs (Intel Xeon).", "BLYP single point (72 atoms, 12 k-points, spin-polarised): 30 s on 16 vCPUs (AMD EPYC).", "BLYP relaxation, 3 runs (72 atoms): from 25 s (8 k-points, 2 steps) to 3.5 min (12 k-points, 25 steps) on 16 vCPUs (AMD EPYC), summing to 4.5 min.", "BLYP single point with band energies, 2 runs (72 atoms, 8 k-points): 60 s (bands at 10 k-points) and 92 s (bands at 50 k-points) on 16 vCPUs.", "Together these used 2.0 vCPU-hours."]}}